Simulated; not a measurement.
{"series": "F on O in Zn₂SnO₄", "what_changes": "the dopant's concentration, and with it the shape of its ordered array", "about": "These values are gathered from the members' own records, and the series may have further members that aren't given here. A pair of members is compared in the methods that have both. The methods disagree on it if two put it in opposite orders, each by more than any stated margin, and it's otherwise too close to tell if one is within that margin. Signs are counted likewise. A percentage is null where the mean size is within the margin. Agreement between methods doesn't show that they're right.", "quantities": [{"quantity": "free electrons for each dopant, with holes negative", "methods_and_checks": ["Plane-wave PAW calculations in VASP 6.6.1 (our patched build) of ordered supercells with the undoped lattice, on r²SCAN's structures (with rVV10 in a layered host), with no spin–orbit coupling. Our own script unfolds their bands onto the host's."], "members": [{"member": "1.56% of the O sites (7.7×10²⁰ cm⁻³)", "note": "It takes the site O 8d, beside 3 Zn and 1 Sn. Another site or form lies close, and the other methods might prefer it.", "r²SCAN": 1.0, "TASK": 1.0, "LAK": 1.0}, {"member": "3.12% of the O sites (1.5×10²¹ cm⁻³)", "note": "It takes the site O 8d, beside 3 Zn and 1 Sn. Another site or form lies close, and the other methods might prefer it.", "HSE06": 1.0, "r²SCAN": 1.0, "TASK": 1.0, "LAK": 1.0}, {"member": "6.25% of the O sites (3.1×10²¹ cm⁻³)", "note": "It takes the site O 8d, beside 3 Zn and 1 Sn. Another site or form lies close, and the other methods might prefer it. In HSE06, r²SCAN, TASK and LAK its effect on the Fermi level is uncertain.", "HSE06": 1.0, "r²SCAN": 1.0, "TASK": 1.0, "LAK": 1.0}], "agreement": {"margin": 0.15, "all methods": {"on_each_member's_sign": {"agree": 3, "disagree": 0}, "on_each_pair's_order": {"agree": 0, "disagree": 0, "too_close_to_tell": 3}}, "TASK against r²SCAN": {"on_each_member's_sign": {"agree": 3, "disagree": 0}, "on_each_pair's_order": {"agree": 0, "disagree": 0, "too_close_to_tell": 3}, "mean_difference": 0.0, "mean_absolute_difference_as_percent_of_the_mean_size": 0.0, "mean_absolute_difference_in_changes_between_members_as_percent_of_their_mean_size": null}, "LAK against r²SCAN": {"on_each_member's_sign": {"agree": 3, "disagree": 0}, "on_each_pair's_order": {"agree": 0, "disagree": 0, "too_close_to_tell": 3}, "mean_difference": 0.0, "mean_absolute_difference_as_percent_of_the_mean_size": 0.0, "mean_absolute_difference_in_changes_between_members_as_percent_of_their_mean_size": null}, "HSE06 against r²SCAN": {"on_each_member's_sign": {"agree": 2, "disagree": 0}, "on_each_pair's_order": {"agree": 0, "disagree": 0, "too_close_to_tell": 1}, "mean_difference": 0.0, "mean_absolute_difference_as_percent_of_the_mean_size": 0.0, "mean_absolute_difference_in_changes_between_members_as_percent_of_their_mean_size": null}}}, {"quantity": "the change in the gap between the host's band edges, at the undoped lattice, in eV", "methods_and_checks": ["Plane-wave PAW calculations in VASP 6.6.1 (our patched build) of ordered supercells with the undoped lattice, on r²SCAN's structures (with rVV10 in a layered host), with no spin–orbit coupling. Our own script unfolds their bands onto the host's. None of these functionals has the carriers' dynamical screening, which narrows a real doped crystal's gap, and only the hybrid has part of their exchange. The gap's narrowing by carriers missed our check: for Si in β-Ga₂O₃ and Zn in GaAs, HSE06 gave only about 12% of that inferred from measurements, and the meta-GGAs about 5%. It missed our check on the differences between one host's dopants. The array's shape matters. For 147 dopants in two shapes of cell, scaled to one concentration, r²SCAN's change of gap differed by a median of 0.012 eV (28% of it), and for one in ten by over 0.04 eV, or more than its own size. The edges are the host's own, at 0.56 of the way from Γ to Z and at Γ, and each is the mean of any states that the dopant splits, at one k-point of the cell. Its own states, a split-off one or another valley may lie further into the gap."], "members": [{"member": "1.56% of the O sites (7.7×10²⁰ cm⁻³)", "note": "It takes the site O 8d, beside 3 Zn and 1 Sn. Another site or form lies close, and the other methods might prefer it.", "r²SCAN": -0.049, "TASK": -0.066, "LAK": -0.05}, {"member": "3.12% of the O sites (1.5×10²¹ cm⁻³)", "note": "It takes the site O 8d, beside 3 Zn and 1 Sn. Another site or form lies close, and the other methods might prefer it.", "HSE06": -0.218, "r²SCAN": -0.074, "TASK": -0.105, "LAK": -0.074}, {"member": "6.25% of the O sites (3.1×10²¹ cm⁻³)", "note": "It takes the site O 8d, beside 3 Zn and 1 Sn. Another site or form lies close, and the other methods might prefer it. In HSE06, r²SCAN, TASK and LAK its effect on the Fermi level is uncertain.", "HSE06": -0.457, "r²SCAN": -0.21, "TASK": -0.268, "LAK": -0.214}], "agreement": {"margin": 0.01, "all methods": {"on_each_member's_sign": {"agree": 3, "disagree": 0}, "on_each_pair's_order": {"agree": 3, "disagree": 0}}, "TASK against r²SCAN": {"on_each_member's_sign": {"agree": 3, "disagree": 0}, "on_each_pair's_order": {"agree": 3, "disagree": 0}, "mean_difference": -0.0353, "mean_absolute_difference_as_percent_of_the_mean_size": 31.8, "mean_absolute_difference_in_changes_between_members_as_percent_of_their_mean_size": 25.5}, "LAK against r²SCAN": {"on_each_member's_sign": {"agree": 3, "disagree": 0}, "on_each_pair's_order": {"agree": 3, "disagree": 0}, "mean_difference": -0.00167, "mean_absolute_difference_as_percent_of_the_mean_size": 1.5, "mean_absolute_difference_in_changes_between_members_as_percent_of_their_mean_size": 2.5}, "HSE06 against r²SCAN": {"on_each_member's_sign": {"agree": 2, "disagree": 0}, "on_each_pair's_order": {"agree": 1, "disagree": 0}, "mean_difference": -0.196, "mean_absolute_difference_as_percent_of_the_mean_size": 137.7, "mean_absolute_difference_in_changes_between_members_as_percent_of_their_mean_size": 75.7}}}, {"quantity": "the change in the gap once the lattice is free, in eV", "methods_and_checks": ["Plane-wave PAW calculations in VASP 6.6.1 (our patched build) of ordered supercells with the undoped lattice, on r²SCAN's structures (with rVV10 in a layered host), with no spin–orbit coupling. Our own script unfolds their bands onto the host's. None of these functionals has the carriers' dynamical screening, which narrows a real doped crystal's gap, and only the hybrid has part of their exchange. The gap's narrowing by carriers missed our check: for Si in β-Ga₂O₃ and Zn in GaAs, HSE06 gave only about 12% of that inferred from measurements, and the meta-GGAs about 5%. It missed our check on the differences between one host's dopants. The array's shape matters. For 147 dopants in two shapes of cell, scaled to one concentration, r²SCAN's change of gap differed by a median of 0.012 eV (28% of it), and for one in ten by over 0.04 eV, or more than its own size. The edges are the host's own, at 0.56 of the way from Γ to Z and at Γ, and each is the mean of any states that the dopant splits, at one k-point of the cell. Its own states, a split-off one or another valley may lie further into the gap. To that is added the undoped host's change of gap, in r²SCAN, under the strain that would free the doped cell."], "members": [{"member": "1.56% of the O sites (7.7×10²⁰ cm⁻³)", "note": "It takes the site O 8d, beside 3 Zn and 1 Sn. Another site or form lies close, and the other methods might prefer it.", "r²SCAN": -0.074, "TASK": -0.092, "LAK": -0.075}, {"member": "3.12% of the O sites (1.5×10²¹ cm⁻³)", "note": "It takes the site O 8d, beside 3 Zn and 1 Sn. Another site or form lies close, and the other methods might prefer it.", "HSE06": -0.269, "r²SCAN": -0.125, "TASK": -0.156, "LAK": -0.125}, {"member": "6.25% of the O sites (3.1×10²¹ cm⁻³)", "note": "It takes the site O 8d, beside 3 Zn and 1 Sn. Another site or form lies close, and the other methods might prefer it. In HSE06, r²SCAN, TASK and LAK its effect on the Fermi level is uncertain.", "HSE06": -0.553, "r²SCAN": -0.307, "TASK": -0.364, "LAK": -0.31}], "agreement": {"margin": 0.01, "all methods": {"on_each_member's_sign": {"agree": 3, "disagree": 0}, "on_each_pair's_order": {"agree": 3, "disagree": 0}}, "TASK against r²SCAN": {"on_each_member's_sign": {"agree": 3, "disagree": 0}, "on_each_pair's_order": {"agree": 3, "disagree": 0}, "mean_difference": -0.0353, "mean_absolute_difference_as_percent_of_the_mean_size": 20.9, "mean_absolute_difference_in_changes_between_members_as_percent_of_their_mean_size": 16.7}, "LAK against r²SCAN": {"on_each_member's_sign": {"agree": 3, "disagree": 0}, "on_each_pair's_order": {"agree": 3, "disagree": 0}, "mean_difference": -0.00133, "mean_absolute_difference_as_percent_of_the_mean_size": 0.8, "mean_absolute_difference_in_changes_between_members_as_percent_of_their_mean_size": 1.3}, "HSE06 against r²SCAN": {"on_each_member's_sign": {"agree": 2, "disagree": 0}, "on_each_pair's_order": {"agree": 1, "disagree": 0}, "mean_difference": -0.195, "mean_absolute_difference_as_percent_of_the_mean_size": 90.3, "mean_absolute_difference_in_changes_between_members_as_percent_of_their_mean_size": 56.0}}}, {"quantity": "the Fermi level's depth into the conduction band, in eV", "methods_and_checks": ["Plane-wave PAW calculations in VASP 6.6.1 (our patched build) of ordered supercells with the undoped lattice, on r²SCAN's structures (with rVV10 in a layered host), with no spin–orbit coupling. Our own script unfolds their bands onto the host's. The rise of the absorption edge, or of the Fermi level over the valence edge, missed our check: for 10 donors in oxides and GaN, HSE06's was always above the measured one, by a median of 0.24 eV, or 82%, and the meta-GGAs' by 0.23 to 0.29 eV. It had the right order in 39 of the 41 pairs of one lab's samples that differ by over 0.05 eV. Between two shapes of cell, for 120 donors and acceptors in r²SCAN, the dopant's effect on the Fermi level differed by a median of 0.006 eV (2% of its depth), and for one in ten by over 0.04 eV (9%). Its effect on the mass differed by under 4% of the mass for nine in ten."], "members": [{"member": "1.56% of the O sites (7.7×10²⁰ cm⁻³)", "note": "It takes the site O 8d, beside 3 Zn and 1 Sn. Another site or form lies close, and the other methods might prefer it.", "r²SCAN": 0.958, "TASK": 0.879, "LAK": 0.936}, {"member": "3.12% of the O sites (1.5×10²¹ cm⁻³)", "note": "It takes the site O 8d, beside 3 Zn and 1 Sn. Another site or form lies close, and the other methods might prefer it.", "HSE06": 1.413, "r²SCAN": 1.366, "TASK": 1.273, "LAK": 1.345}, {"member": "6.25% of the O sites (3.1×10²¹ cm⁻³)", "note": "It takes the site O 8d, beside 3 Zn and 1 Sn. Another site or form lies close, and the other methods might prefer it. In HSE06, r²SCAN, TASK and LAK its effect on the Fermi level is uncertain.", "HSE06": 1.947, "r²SCAN": 1.84, "TASK": 1.724, "LAK": 1.829}], "agreement": {"margin": 0.03, "all methods": {"on_each_member's_sign": {"agree": 3, "disagree": 0}, "on_each_pair's_order": {"agree": 3, "disagree": 0}}, "TASK against r²SCAN": {"on_each_member's_sign": {"agree": 3, "disagree": 0}, "on_each_pair's_order": {"agree": 3, "disagree": 0}, "mean_difference": -0.096, "mean_absolute_difference_as_percent_of_the_mean_size": 6.9, "mean_absolute_difference_in_changes_between_members_as_percent_of_their_mean_size": 4.2}, "LAK against r²SCAN": {"on_each_member's_sign": {"agree": 3, "disagree": 0}, "on_each_pair's_order": {"agree": 3, "disagree": 0}, "mean_difference": -0.018, "mean_absolute_difference_as_percent_of_the_mean_size": 1.3, "mean_absolute_difference_in_changes_between_members_as_percent_of_their_mean_size": 1.2}, "HSE06 against r²SCAN": {"on_each_member's_sign": {"agree": 2, "disagree": 0}, "on_each_pair's_order": {"agree": 1, "disagree": 0}, "mean_difference": 0.077, "mean_absolute_difference_as_percent_of_the_mean_size": 4.8, "mean_absolute_difference_in_changes_between_members_as_percent_of_their_mean_size": 12.7}}}, {"quantity": "the electrons' optical mass, in free electron masses", "methods_and_checks": ["Plane-wave PAW calculations in VASP 6.6.1 (our patched build) of ordered supercells with the undoped lattice, on r²SCAN's structures (with rVV10 in a layered host), with no spin–orbit coupling. Our own script unfolds their bands onto the host's. The masses missed our check against measured plasma energies: for 10 pairs of host and dopant, HSE06's median error was 32%, and the meta-GGAs' 19 to 34%. In HSE06, Mo in In₂O₃ got no mass, and counts as a miss. P in Ge was within 1%, Sn in In₂O₃ about 10% too light, C in GaAs 45% too heavy, and Nb in SrTiO₃ 65% too light. Two labs' masses for Al in ZnO themselves differ by a factor of 1.8. Between two shapes of cell, for 120 donors and acceptors in r²SCAN, the dopant's effect on the Fermi level differed by a median of 0.006 eV (2% of its depth), and for one in ten by over 0.04 eV (9%). Its effect on the mass differed by under 4% of the mass for nine in ten."], "members": [{"member": "1.56% of the O sites (7.7×10²⁰ cm⁻³)", "note": "It takes the site O 8d, beside 3 Zn and 1 Sn. Another site or form lies close, and the other methods might prefer it.", "r²SCAN": 0.401, "TASK": 0.419, "LAK": 0.402}, {"member": "3.12% of the O sites (1.5×10²¹ cm⁻³)", "note": "It takes the site O 8d, beside 3 Zn and 1 Sn. Another site or form lies close, and the other methods might prefer it.", "HSE06": 0.444, "r²SCAN": 0.474, "TASK": 0.488, "LAK": 0.469}, {"member": "6.25% of the O sites (3.1×10²¹ cm⁻³)", "note": "It takes the site O 8d, beside 3 Zn and 1 Sn. Another site or form lies close, and the other methods might prefer it. In HSE06, r²SCAN, TASK and LAK its effect on the Fermi level is uncertain.", "HSE06": 0.56, "r²SCAN": 0.608, "TASK": 0.638, "LAK": 0.591}], "agreement": {"margin": 0.04, "all methods": {"on_each_member's_sign": {"agree": 3, "disagree": 0}, "on_each_pair's_order": {"agree": 3, "disagree": 0}}, "TASK against r²SCAN": {"on_each_member's_sign": {"agree": 3, "disagree": 0}, "on_each_pair's_order": {"agree": 3, "disagree": 0}, "mean_difference": 0.0207, "mean_absolute_difference_as_percent_of_the_mean_size": 4.2, "mean_absolute_difference_in_changes_between_members_as_percent_of_their_mean_size": 7.7}, "LAK against r²SCAN": {"on_each_member's_sign": {"agree": 3, "disagree": 0}, "on_each_pair's_order": {"agree": 3, "disagree": 0}, "mean_difference": -0.007, "mean_absolute_difference_as_percent_of_the_mean_size": 1.6, "mean_absolute_difference_in_changes_between_members_as_percent_of_their_mean_size": 8.7}, "HSE06 against r²SCAN": {"on_each_member's_sign": {"agree": 2, "disagree": 0}, "on_each_pair's_order": {"agree": 1, "disagree": 0}, "mean_difference": -0.039, "mean_absolute_difference_as_percent_of_the_mean_size": 7.2, "mean_absolute_difference_in_changes_between_members_as_percent_of_their_mean_size": 13.4}}}, {"quantity": "the electrons' optical mass over that of the undoped host's rigid bands with as many, less one, in %", "methods_and_checks": ["Plane-wave PAW calculations in VASP 6.6.1 (our patched build) of ordered supercells with the undoped lattice, on r²SCAN's structures (with rVV10 in a layered host), with no spin–orbit coupling. Our own script unfolds their bands onto the host's. Between two shapes of cell, for 120 donors and acceptors in r²SCAN, the dopant's effect on the Fermi level differed by a median of 0.006 eV (2% of its depth), and for one in ten by over 0.04 eV (9%). Its effect on the mass differed by under 4% of the mass for nine in ten."], "members": [{"member": "1.56% of the O sites (7.7×10²⁰ cm⁻³)", "note": "It takes the site O 8d, beside 3 Zn and 1 Sn. Another site or form lies close, and the other methods might prefer it.", "r²SCAN": 1.0, "TASK": 1.0, "LAK": 1.0}, {"member": "3.12% of the O sites (1.5×10²¹ cm⁻³)", "note": "It takes the site O 8d, beside 3 Zn and 1 Sn. Another site or form lies close, and the other methods might prefer it.", "HSE06": -1.0, "r²SCAN": 1.0, "TASK": 1.0, "LAK": 1.0}, {"member": "6.25% of the O sites (3.1×10²¹ cm⁻³)", "note": "It takes the site O 8d, beside 3 Zn and 1 Sn. Another site or form lies close, and the other methods might prefer it. In HSE06, r²SCAN, TASK and LAK its effect on the Fermi level is uncertain.", "HSE06": 0.0, "r²SCAN": 4.0, "TASK": 4.0, "LAK": 4.0}], "agreement": {"margin": 8.0, "all methods": {"on_each_member's_sign": {"agree": 0, "disagree": 0, "too_close_to_tell": 3}, "on_each_pair's_order": {"agree": 0, "disagree": 0, "too_close_to_tell": 3}}, "TASK against r²SCAN": {"on_each_member's_sign": {"agree": 0, "disagree": 0, "too_close_to_tell": 3}, "on_each_pair's_order": {"agree": 0, "disagree": 0, "too_close_to_tell": 3}, "mean_difference": 0.0, "mean_absolute_difference_as_percent_of_the_mean_size": null, "mean_absolute_difference_in_changes_between_members_as_percent_of_their_mean_size": null}, "LAK against r²SCAN": {"on_each_member's_sign": {"agree": 0, "disagree": 0, "too_close_to_tell": 3}, "on_each_pair's_order": {"agree": 0, "disagree": 0, "too_close_to_tell": 3}, "mean_difference": 0.0, "mean_absolute_difference_as_percent_of_the_mean_size": null, "mean_absolute_difference_in_changes_between_members_as_percent_of_their_mean_size": null}, "HSE06 against r²SCAN": {"on_each_member's_sign": {"agree": 0, "disagree": 0, "too_close_to_tell": 2}, "on_each_pair's_order": {"agree": 0, "disagree": 0, "too_close_to_tell": 1}, "mean_difference": -3.0, "mean_absolute_difference_as_percent_of_the_mean_size": null, "mean_absolute_difference_in_changes_between_members_as_percent_of_their_mean_size": null}}}, {"quantity": "the rise of the vertical absorption edge with electrons, at the undoped lattice, in eV", "methods_and_checks": ["Plane-wave PAW calculations in VASP 6.6.1 (our patched build) of ordered supercells with the undoped lattice, on r²SCAN's structures (with rVV10 in a layered host), with no spin–orbit coupling. Our own script unfolds their bands onto the host's. None of these functionals has the carriers' dynamical screening, which narrows a real doped crystal's gap, and only the hybrid has part of their exchange. The rise of the absorption edge, or of the Fermi level over the valence edge, missed our check: for 10 donors in oxides and GaN, HSE06's was always above the measured one, by a median of 0.24 eV, or 82%, and the meta-GGAs' by 0.23 to 0.29 eV. It had the right order in 39 of the 41 pairs of one lab's samples that differ by over 0.05 eV."], "members": [{"member": "1.56% of the O sites (7.7×10²⁰ cm⁻³)", "note": "It takes the site O 8d, beside 3 Zn and 1 Sn. Another site or form lies close, and the other methods might prefer it.", "r²SCAN": 0.902, "TASK": 0.802, "LAK": 0.879}, {"member": "3.12% of the O sites (1.5×10²¹ cm⁻³)", "note": "It takes the site O 8d, beside 3 Zn and 1 Sn. Another site or form lies close, and the other methods might prefer it.", "HSE06": 1.193, "r²SCAN": 1.284, "TASK": 1.159, "LAK": 1.264}, {"member": "6.25% of the O sites (3.1×10²¹ cm⁻³)", "note": "It takes the site O 8d, beside 3 Zn and 1 Sn. Another site or form lies close, and the other methods might prefer it. In HSE06, r²SCAN, TASK and LAK its effect on the Fermi level is uncertain.", "HSE06": 1.487, "r²SCAN": 1.621, "TASK": 1.446, "LAK": 1.609}], "agreement": {"margin": 0.03, "all methods": {"on_each_member's_sign": {"agree": 3, "disagree": 0}, "on_each_pair's_order": {"agree": 3, "disagree": 0}}, "TASK against r²SCAN": {"on_each_member's_sign": {"agree": 3, "disagree": 0}, "on_each_pair's_order": {"agree": 3, "disagree": 0}, "mean_difference": -0.133, "mean_absolute_difference_as_percent_of_the_mean_size": 10.5, "mean_absolute_difference_in_changes_between_members_as_percent_of_their_mean_size": 10.4}, "LAK against r²SCAN": {"on_each_member's_sign": {"agree": 3, "disagree": 0}, "on_each_pair's_order": {"agree": 3, "disagree": 0}, "mean_difference": -0.0183, "mean_absolute_difference_as_percent_of_the_mean_size": 1.4, "mean_absolute_difference_in_changes_between_members_as_percent_of_their_mean_size": 1.5}, "HSE06 against r²SCAN": {"on_each_member's_sign": {"agree": 2, "disagree": 0}, "on_each_pair's_order": {"agree": 1, "disagree": 0}, "mean_difference": -0.112, "mean_absolute_difference_as_percent_of_the_mean_size": 7.7, "mean_absolute_difference_in_changes_between_members_as_percent_of_their_mean_size": 12.8}}}, {"quantity": "the lattice's mean linear strain over the dopants' density, in Å³", "methods_and_checks": ["r²SCAN in VASP 6.6.1 (our patched build): the stress of an ordered supercell, relaxed at the undoped lattice, over the host's stiffness. Against measured lattices, for 17 dopants in Si, Ge, diamond, GaAs, GaSb and two oxides, the median error in the strain over the dopants' density was 0.25 Å³, or 9%, with every sign right, which passed our check. In those oxides, Nb's in SrTiO₃ was 1% too large, and Sn's in In₂O₃ 37% too small. It has no layered host."], "members": [{"member": "1.56% of the O sites (7.7×10²⁰ cm⁻³)", "note": "It takes the site O 8d, beside 3 Zn and 1 Sn. Another site or form lies close, and the other methods might prefer it.", "r²SCAN": 2.52}, {"member": "3.12% of the O sites (1.5×10²¹ cm⁻³)", "note": "It takes the site O 8d, beside 3 Zn and 1 Sn. Another site or form lies close, and the other methods might prefer it.", "r²SCAN": 2.47}, {"member": "6.25% of the O sites (3.1×10²¹ cm⁻³)", "note": "It takes the site O 8d, beside 3 Zn and 1 Sn. Another site or form lies close, and the other methods might prefer it. In HSE06, r²SCAN, TASK and LAK its effect on the Fermi level is uncertain.", "r²SCAN": 2.37}]}]}